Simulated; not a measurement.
{"formula": "RuP4", "space_group": "P-1", "property": "Bader charges", "method": {"name": "r²SCAN, with Bader's analysis of the density", "program": "our DFT code", "known_error": "In our tests on over 100 crystals, our DFT code's and VASP's mean charges of an element differed by 0.01 e in the median, and by about 0.3 e at most, in perchlorates, where our DFT code's match a calculation with all the electrons."}, "notes": ["A Bader charge is not an oxidation state: in a salt it's usually smaller, and in an alloy it also counts how the atoms share the space.", "Our own script averages the atoms' charges, and gives any maximum of the density on a bond between two like atoms of a non-metal or metalloid to those atoms.", "The remaining notes are on the crystal's structure and ground state.", "The gap in r²SCAN is typically 20 to 30% too narrow, by our tests."], "values": {"mean_charges_e": {"Ru": 0.18, "P": -0.04}, "mean_basin_volumes_Å3": {"Ru": 15.3, "P": 15.7}}, "structure": {"cell": {"a": 4.732, "b": 7.17, "c": 7.548, "alpha": 111.1, "beta": 90.37, "gamma": 100.52}, "sites": [["Ru", "1a", 0, 0, 0], ["Ru", "2i", 0.0587, 0.6265, 0.3291], ["P", "2i", 0.1787, 0.1616, 0.7849], ["P", "2i", 0.2059, 0.7042, 0.876], ["P", "2i", 0.273, 0.4272, 0.4508], ["P", "2i", 0.3409, 0.914, 0.5625], ["P", "2i", 0.3912, 0.1691, 0.2316], ["P", "2i", 0.4016, 0.6318, 0.0993]], "relaxed_in": "r²SCAN", "starting_structure": "a measured one from the Crystallography Open Database"}, "ground_state": {"method": "r²SCAN", "program": "our DFT code", "energy_above_hull_meV_per_atom": 0, "magnetic_order": "none"}, "run_times": {"this_property": ["Our DFT code, r²SCAN single point with Bader charges (15 atoms, 180 k-points): 16 s on 16 vCPUs (AMD EPYC)."]}}